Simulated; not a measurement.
{"formula": "VCuZn6", "space_group": "P4/mmm", "property": "magnetic ground state among collinear orders", "method": {"name": "r²SCAN", "program": "dft", "known_error": "On metals of V to Ni other than oxides and halides in our tests, it told rightly whether a magnet has a net moment or is an antiferromagnet in 82 of 96, made strong magnets' net moments 14% too large on average, and gave moments to 13 of 22 that have no magnetic order. Its competing phases and elements may have used any of our builds. Put on one zero, their energies agreed within 0.13 meV per atom in nine of ten, but about one magnetic run in fifty ended in another state."}, "notes": ["The moments are spins alone, and a site's is that within a sphere whose radius is about 0.4 of its atom's shortest bond.", "Plain r²SCAN's moments in the antiferromagnetic metals that we tested were about right where the measured ones are large, but 1 to 2 μB too high where those are about 2 μB or less. Plain r²SCAN also gives moments, small or large, to many metals that have no magnetic order."], "caution": "Some of these results are doubtful; see the notes after them.", "values": {"magnetic_order": "antiferromagnetic", "kind_of_order_is_decided_in_this_method": true, "net_moment_μB_per_formula_unit": 0.0, "site_moments_μB": {"V": [2.09, -2.09]}, "list_of_orders": [{"order": "the ground state's order (spins opposed in half of the V–V pairs at 3.81 Å and none at 7.54 Å)", "energy_meV_per_magnetic_atom": -15.8}, {"order": "spins opposed in half of the V–V pairs at 3.81 Å and all at 7.54 Å", "energy_meV_per_magnetic_atom": -2.4}, {"order": "parallel spins", "energy_meV_per_magnetic_atom": 0}, {"order": "spins opposed in all of the V–V pairs at 3.81 Å and none at 7.54 Å", "energy_meV_per_magnetic_atom": 39}]}, "structure": {"cell": {"a": 3.815, "c": 7.528}, "sites": [["V", "1a", 0, 0, 0], ["Cu", "1b", 0, 0, 0.5], ["Zn", "1c", 0.5, 0.5, 0], ["Zn", "1d", 0.5, 0.5, 0.5], ["Zn", "4i", 0, 0.5, 0.2587]], "relaxed_in": "r²SCAN", "starting_structure": "a calculated one from the Alexandria database"}, "ground_state": {"method": "r²SCAN", "program": "dft", "energy_above_hull_meV_per_atom": 59}, "notes_on_the_results": {"notes": ["By their coarse meshes of k-points, the list's energies can be several meV off.", "Spins are opposed in half of the V–V pairs at 3.81 Å and in all at 5.40 Å. The spins form alternating (100) layers, 3.8 Å apart.", "This is the lowest state found from seven collinear starts. The list's distances and energies, per V, are from rougher runs with fewer k-points, on the structure relaxed from parallel spins. With the two compared states relaxed and with the full k-points, this state lies 30 meV per V below parallel spins. The list leaves out further states, from +52 up.", "In its magnetic order, a distortion strains the crystal by up to 0.6%, which is averaged out in the structure that is given."]}}